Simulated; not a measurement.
{"formula": "CaTi3O(PO4)3", "space_group": "P2_1/m", "property": "band gap", "method": {"name": "HSE06, without phonons or spin–orbit coupling", "program": "dft", "known_error": "In our tests on seven magnetic oxides of Ti or V, HSE06's gap was 0.9 to 2.2 eV wider than the measured one."}, "notes": ["The least direct gap is taken within one spin.", "HSE06 can hold up moments and open a false gap in a compound that is really a metal, as many with one d electron or a mixed valence are.", "Coordinates of k are in the reciprocal axes of the conventional cell.", "The remaining notes are on the crystal's structure and ground state.", "r²SCAN+U can choose the wrong magnetic order, or give one to a crystal that really has none.", "A U can give moments to a compound with one d electron that really has none, as it does the metal SrVO₃, and VO₂, whose ions really pair."], "caution": "The crystal's structure or ground state is in some doubt; see the notes after the results.", "values": {"band_gap_eV": 2.25, "gap_type": "indirect, but nearly direct", "valence_top_at": "zone-boundary point k = (0, 0, 0.5)", "conduction_bottom_at": "Γ", "least_direct_gap_eV": 2.26, "least_direct_gap_at": "zone-boundary point k = (0, 0, 0.5)", "sizes_of_the_largest_moments_within_atomic_spheres_μB": {"Ti": 0.73}}, "structure": {"cell": {"a": 7.537, "b": 6.477, "c": 10.317, "beta": 99.14}, "sites": [["Ca", "2e", 0.348, 0.25, 0.8082], ["Ti", "2a", 0, 0, 0], ["Ti", "2e", 0.3445, 0.25, 0.2066], ["Ti", "2e", 0.7888, 0.25, 0.4317], ["P", "2e", 0.2276, 0.25, 0.4985], ["P", "2e", 0.6746, 0.25, 0.1116], ["P", "2e", 0.7439, 0.25, 0.7612], ["O", "2e", 0.0349, 0.25, 0.4189], ["O", "2e", 0.1165, 0.25, 0.0932], ["O", "2e", 0.3604, 0.25, 0.4018], ["O", "2e", 0.4855, 0.25, 0.0326], ["O", "2e", 0.6323, 0.25, 0.2542], ["O", "2e", 0.7938, 0.25, 0.625], ["O", "2e", 0.9209, 0.25, 0.864], ["O", "4f", 0.2179, 0.5534, 0.9054], ["O", "4f", 0.2538, 0.0632, 0.5917], ["O", "4f", 0.3721, 0.5649, 0.2123]], "relaxed_in": "r²SCAN+U (U = 1.4 eV on Ti)", "starting_structure": "a calculated one from the Materials Project"}, "ground_state": {"method": "r²SCAN+U", "program": "dft", "energy_above_hull_meV_per_atom": 12, "band_gap_eV": 1.23, "magnetic_order": "ferrimagnetic", "kind_of_order_is_decided_in_this_method": false}, "notes_on_the_results": {"notes": ["Both edges belong to the majority spin.", "The remaining notes are on the crystal's structure and ground state.", "The magnetic order is undecided, since the lowest states are too close to rank with confidence.", "The gap depends on the order: in r²SCAN+U and on the same k-points, another state, with opposed spins and no net moment, has a gap that is 0.05 eV narrower."]}, "run_times": {"this_property": ["HSE06 single point with band energies (40 atoms, 18 k-points, bands at 6 k-points, spin-polarised): 2.0 min on 16 vCPUs (AMD EPYC)."]}}